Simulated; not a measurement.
{"formula": "HfTaTc2", "space_group": "Fm-3m", "property": "plasma frequency and Fermi velocity", "method": {"name": "r²SCAN", "program": "The DFT code and BoltzTraP2 26.3.1", "known_error": "In our tests on 28 metals, its plasma frequencies missed the measured ones by 13% in the median and were mostly too high, most of all in the magnets Fe and FeSn, at 1.7 and 2.6 times the measured."}, "notes": ["BoltzTraP2 interpolated the bands from 256 irreducible k-points. The sums over the Fermi surface are at 300 K, without spin–orbit coupling. The plasma frequency is Drude's, unscreened. All electrons are taken to have one mean free path λ, which isn't calculated. Correlations that make electrons heavier are left out."], "values": {"plasma_frequency_eV": 6.32, "rms_fermi_velocity_1e5_m_per_s": 5.32, "resistivity_times_mean_free_path_1e-16_ohm_m2": 7.99}, "structure": {"cell": {"a": 6.413}, "sites": [["Hf", "4a", 0, 0, 0], ["Ta", "4b", 0.5, 0.5, 0.5], ["Tc", "8c", 0.25, 0.25, 0.25]], "relaxed_in": "r²SCAN", "starting_structure": "a calculated one from the Materials Project"}, "ground_state": {"method": "r²SCAN", "program": "dft", "energy_above_hull_meV_per_atom": 6, "magnetic_order": "none"}, "notes_on_the_results": {"notes": ["On their own k-mesh, these sums have 0.89 states per eV and atom at the Fermi level.", "The remaining notes are on the crystal's structure and ground state.", "The crystal lies 6 meV per atom above another structure of this formula, one from OQMD in space group P4/mmm."]}, "run_times": {"this_property": ["r²SCAN single point with band energies, 5 runs (4 atoms, 9×9×9 k-mesh): from 9 s (bands at 47 k-points) to 16 s (bands at 320 k-points) on 4 vCPUs (Intel Xeon), summing to 65 s.", "BoltzTraP2, band interpolation and Boltzmann transport, 3 runs (4 atoms, 3 bands): from 9 s (47 irreducible k-points) to 13 s (256 irreducible k-points) on 4 vCPUs (AMD EPYC), summing to 34 s.", "Together these used 6.6 vCPU-minutes."]}}